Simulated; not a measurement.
{"formula": "Ba8RhPtAu2", "space_group": "P2/m", "property": "surface energy and work function", "of": {"face": "(1 0 -1)", "termination": "2 Ba, with 2 Ba at 1.94 Å and RhPtAu2 at 2.07 Å beneath it as cut"}, "method": {"name": "r²SCAN on a slab", "program": "dft", "known_error": "In our r²SCAN tests, work functions were 0.2 eV too low on average and up to 0.7 (37 faces of 16 crystals), and five elements' mean surface energies within 21% of measurement; compounds' are untested."}, "notes": ["The surface stress is rough: in our test on one face of a metal, it went from 0.8 to 1.9 N/m with the mesh and the thickness.", "The cut breaks 4.0 Ba–Au (3.34 Å) bonds per nm², for the two new faces together.", "The slab is bare and stoichiometric. A learned potential (PET-OMat) chose its cut and starting positions, from which r²SCAN relaxed it. A reconstruction may have been missed, and no other thickness was tried.", "The values leave out spin–orbit coupling."], "caution": "Some of these results are doubtful; see the notes after them.", "structure": {"cell": {"a": 7.583, "b": 9.415, "c": 7.659, "beta": 90.56}, "sites": [["Ba", "2m", 0.2714, 0, 0.2973], ["Ba", "2n", 0.2789, 0.5, 0.3038], ["Ba", "4o", 0.2031, 0.2449, 0.8201], ["Rh", "1a", 0, 0, 0], ["Pt", "1b", 0, 0.5, 0], ["Au", "2l", 0.5, 0.2479, 0.5]], "relaxed_in": "r²SCAN", "starting_structure": "a calculated one from the Alexandria database", "slab": {"atoms": 24, "thickness_A": 10.8, "surface_cell": {"a": 9.42, "b": 10.73, "gamma": 90.0}}}, "values": {"surface_energy_J_per_m2": 0.37, "work_function_eV": 2.43, "tensile_surface_stress_averaged_over_directions_N_per_m": 0.2, "outer_atoms_move_out_from_slab_middle_A": {"Ba": -0.11}}, "ground_state": {"method": "r²SCAN", "program": "dft", "energy_above_hull_meV_per_atom": 0, "magnetic_order": "none"}, "notes_on_the_results": {"notes": ["The atoms of so soft a crystal can stay where the learned potential left them, with forces under the limit, so the outer atoms' moves are unsure."]}, "run_times": {"this_property": ["The learned potential PET-OMat, first guess at the structure, which DFT may not use (12 atoms): 9 s on 4 vCPUs (AMD EPYC).", "The learned potential PET-OMat, screening and relaxations of candidate slabs, 3 runs (at most 112 atoms): from 53 s (1 face) to 3.5 min (13 faces) on 16 vCPUs (AMD EPYC), summing to 5.3 min.", "r²SCAN relaxation in a fixed cell, 6 runs (cell with vacuum): from 85 s (24 atoms, 20 k-points, 6 steps) to 3.5 min (48 atoms, 12 k-points, 7 steps) on 16 vCPUs (Intel Xeon), summing to 13 min.", "r²SCAN single point, 11 runs: from 45 s (12 atoms, 432 k-points) to 3.1 min (48 atoms, 24 k-points, cell with vacuum) on 16 vCPUs (Intel Xeon), summing to 19 min.", "Together these used 9.9 vCPU-hours.", "These runs were for 6 cuts of its faces together."]}}